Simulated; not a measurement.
{"formula": "YHfRh2", "space_group": "P4/mmm", "property": "optical response and colour of a metal", "method": {"name": "r²SCAN", "program": "dft", "known_error": "In our tests on 21 metals, its reflectance near 633 nm missed the measured one by 4 percentage points in the median, but by 19 to 28 in copper, TiN and AuAl₂, and in an earlier test by 38 in VN."}, "notes": ["The spectrum is that of independent particles, without local fields or spin–orbit coupling. The free electrons' damping isn't calculated, but taken as 0.1 eV. The transitions between bands are smeared by 0.1 eV, and their lifetimes, which would smooth peaks and dips, are left out.", "A reflectance is a flat surface's at normal incidence, and the colour is that of its mirror reflection in daylight. They and ε are means over polarisations. The film is free-standing and has that mean ε, and the sunlight is AM1.5G. The sphere is far smaller than the wavelength, and a value for a range is a mean over photon energy. The dip is the lowest clear local minimum from 390 to 750 nm, and its place is only rough.", "The lowest plasmon is taken as the first energy at which ε₁ rises through zero with an ε₂ under 2, or under 5 if that zero is sharp. The strongest peak of energy loss can lie far higher. Over 8 eV ε₁ often grazes zero, so the plasmon can be many eV wide, and another zero could have counted. Its energy hasn't been tested against measurement."], "caution": "The crystal's structure or ground state is in some doubt; see the notes after the results.", "values": {"unscreened_plasma_energy_of_free_electrons_eV": 5.62, "least_unscreened_plasma_energy_over_polarisations_eV": 4.67, "polarisation_of_plasmon_and_onset": "across c", "lowest_plasmon_eV": 11.94, "interband_onset_eV": null, "reflectance_percent": {"450 nm": 34, "550 nm": 38, "633 nm": 51, "650 nm": 53}, "permittivity_at_633_nm": {"ε1": -3.2, "ε2": 11}, "dip_in_reflectance": {"wavelength_nm": 440, "reflectance_percent": 34}, "interband_ε2": {"0.5 eV": 49, "0.75 eV": 28, "1 eV": 20, "1.25 eV": 16, "1.5 eV": 15, "2 eV": 9.9, "3 eV": 9.1, "5 eV": 12}, "plasmonic_quality_−ε1/ε2_at_633_nm": 0.3, "colour_CIELAB": {"L*": 70, "a*": 8, "b*": 8, "C*": 11}, "sunlight_absorbed_by_an_opaque_piece_percent": 43, "daylight_through_a_10_nm_film_percent": 43, "width_of_hyperbolic_range_eV": 0.0, "absorption_of_a_small_sphere_in_water_um2_per_um3": {"400 to 700 nm": 20, "700 to 1350 nm": 7.1}, "mean_interband_ε2_from_800_to_2500_nm": 23}, "structure": {"cell": {"a": 4.779, "c": 3.232}, "sites": [["Y", "1a", 0, 0, 0], ["Hf", "1c", 0.5, 0.5, 0], ["Rh", "2e", 0, 0.5, 0.5]], "relaxed_in": "r²SCAN", "starting_structure": "a calculated one from the Alexandria database"}, "ground_state": {"method": "r²SCAN", "program": "dft", "energy_above_hull_meV_per_atom": 72, "magnetic_order": "none"}, "notes_on_the_results": {"notes": ["The free electrons' plasma energy is 5.62 eV (6.0 across c and 4.7 along c). The plasmon is given for light polarised across c, where the crystal conducts best. That polarisation's ε₁ first rises through zero at 2.23 eV, but with an ε₂ of 7.3 that is too damped to count as a plasmon. The lowest zero that is sharp, or has little loss, is the plasmon at 11.94 eV.", "Up to 8 eV, the mean ε₂ of the transitions between bands has a local peak of 15 at 4.1 eV. For light polarised across c, the ε₂ of the transitions between bands is already over 1 at 0.3 eV, the lowest energy that is looked at, so no onset is given. A clear window, in which it stays under 1 just above the plasmon, is looked for only where the plasmon lies under 5 eV.", "Between 0.5 and 5 eV, a small sphere of it in water absorbs with its most prominent peak at 2.17 eV, where its cross-section for each volume is 24 μm² per μm³ and ε is −0.97 + 7.6i for the polarisation that absorbs most. By 5 eV that cross-section has risen further, to 44. The sphere's plasmon needs ε₁ near −3.5 and a small ε₂.", "From 6.05 eV to 6.28 eV, ε₁ is negative for one polarisation and positive for another, and that is the widest of several such stretches. But to count as hyperbolic it has to be larger in size than ε₂ in both, and no such range is 0.05 eV wide. Within that stretch it comes nearest at 6.16 eV, where ε is −2.6 + 7.9i across c and 0.28 + 8.7i along c.", "The remaining notes are on the crystal's structure and ground state.", "Another structure of this formula, one from Alexandria in space group P4/mmm too but with its atoms arranged differently, lies 66 meV per atom below the crystal."]}, "run_times": {"this_property": ["r²SCAN single point with independent-particle optics (4 atoms, 784 k-points, 392-point k-mesh for the optics, 81 bands, k·p interpolation between the k-points): 29 s on 4 vCPUs (Intel Xeon)."]}}